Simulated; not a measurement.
{"formula": "Zr5Pt", "space_group": "Cm", "property": "plasma frequency and Fermi velocity", "method": {"name": "r²SCAN", "program": "The DFT code and BoltzTraP2 26.3.1", "known_error": "In our tests on 28 metals, its plasma frequencies missed the measured ones by 13% in the median and were mostly too high, most of all in the magnets Fe and FeSn, at 1.7 and 2.6 times the measured."}, "notes": ["BoltzTraP2 interpolated the bands from 1171 irreducible k-points. The sums over the Fermi surface are at 300 K, without spin–orbit coupling. The plasma frequency is Drude's, unscreened. All electrons are taken to have one mean free path λ, which isn't calculated. Correlations that make electrons heavier are left out."], "caution": "The crystal's structure or ground state is in some doubt; see the notes after the results.", "values": {"plasma_frequency_eV": 2.78, "rms_fermi_velocity_1e5_m_per_s": 2.23, "resistivity_times_mean_free_path_1e-16_ohm_m2": 15.7, "lowest_plasma_frequency_eV": 2.3, "highest_plasma_frequency_eV": 3.47, "resistivity_times_mean_free_path_along_best_axis_1e-16_ohm_m2": 10.7, "resistivity_times_mean_free_path_along_worst_axis_1e-16_ohm_m2": 21.5}, "structure": {"cell": {"a": 10.96, "b": 3.279, "c": 7.746, "beta": 108.15}, "sites": [["Zr", "2a", 0, 0, 0], ["Zr", "2a", 0.0321, 0, 0.4148], ["Zr", "2a", 0.2984, 0, 0.138], ["Zr", "2a", 0.3701, 0, 0.6437], ["Zr", "2a", 0.6695, 0, 0.7759], ["Pt", "2a", 0.7231, 0, 0.3726]], "relaxed_in": "r²SCAN", "starting_structure": "a calculated one from the Alexandria database"}, "ground_state": {"method": "r²SCAN", "program": "dft", "energy_above_hull_meV_per_atom": 82, "magnetic_order": "none"}, "notes_on_the_results": {"notes": ["The plasma frequency is 3.47 eV along b, 2.41 along c and 2.30 normal to the bc plane, with a root mean square of 2.78. On their own k-mesh, these sums have 1.31 states per eV and atom at the Fermi level.", "The resistivity times λ is 10.7 × 10⁻¹⁶ Ω m² along b, 19.4 at 12° from the normal to the ab plane and 21.5 at 12° from a, with a harmonic mean of 15.7.", "The remaining notes are on the crystal's structure and ground state.", "Started from a learned potential's guess instead, DFT relaxes the crystal into another form, with space group C2/m and 21.38 Å³ per atom, which is 9 meV per atom lower.", "Another structure of this formula, one from Alexandria in space group P4/mmm, lies 9 meV per atom below the crystal."]}, "run_times": {"this_property": ["r²SCAN single point with band energies, 5 runs (6 atoms, 400 k-points): from 20 s (bands at 157 k-points) to 34 s (bands at 320 k-points) on 16 vCPUs (Intel Xeon), summing to 2.2 min.", "BoltzTraP2, band interpolation and Boltzmann transport, 3 runs (6 atoms, 6 bands): from 3 s (157 irreducible k-points) to 8 s (1,171 irreducible k-points) on 4 vCPUs (AMD EPYC), summing to 14 s.", "Together these used 36 vCPU-minutes."]}}